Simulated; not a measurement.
{"formula": "FeNiAs4", "space_group": "P2/m", "property": "magnetic ground state among collinear orders", "method": {"name": "r²SCAN", "program": "dft", "known_error": "On metals of V to Ni other than oxides and halides in our tests, it told rightly whether a magnet has a net moment or is an antiferromagnet in 82 of 96, made strong magnets' net moments 14% too large on average, and gave moments to 13 of 22 that have no magnetic order. Its competing phases and elements may have used one too. Put on one zero, their energies agreed within 0.13 meV per atom in nine of ten, but about one magnetic run in fifty ended in another state."}, "notes": ["The moments are spins alone, and a site's is that within a sphere whose radius is about 0.4 of its atom's shortest bond.", "Plain r²SCAN's moments in the antiferromagnetic metals that we tested were about right where the measured ones are large, but 1 to 2 μB too high where those are about 2 μB or less. Plain r²SCAN also gives moments, small or large, to many metals that have no magnetic order."], "caution": "Some of these results are doubtful; see the notes after them.", "structure": {"cell": {"a": 5.076, "b": 3.156, "c": 5.892, "beta": 90.17}, "sites": [["Fe", "1a", 0, 0, 0], ["Ni", "1h", 0.5, 0.5, 0.5], ["As", "2m", 0.1842, 0, 0.3631], ["As", "2n", 0.3111, 0.5, 0.8692]], "relaxed_in": "r²SCAN", "starting_structure": "a calculated one from the Materials Project"}, "values": {"magnetic_order": "antiferromagnetic", "kind_of_order_is_decided_in_this_method": true, "net_moment_μB_per_formula_unit": 0.0, "site_moments_μB": {"Fe": [0.98, -0.98]}, "list_of_orders": [{"order": "the ground state's order (spins opposed in none of the Fe–Fe pairs at 3.16 Å, none at 5.07 Å and all at 5.89 Å)", "energy_meV_per_magnetic_atom": -5.8}, {"order": "spins opposed in none of the Fe–Fe pairs at 3.16 Å, none at 5.07 Å and half at 5.89 Å", "energy_meV_per_magnetic_atom": -3.3}, {"order": "spins opposed in none of the Fe–Fe pairs at 3.16 Å, half at 5.07 Å and all at 5.89 Å", "energy_meV_per_magnetic_atom": -3.2}, {"order": "spins opposed in none of the Fe–Fe pairs at 3.16 Å, all at 5.07 Å and all at 5.89 Å", "energy_meV_per_magnetic_atom": -2.7}, {"order": "parallel spins", "energy_meV_per_magnetic_atom": 0}, {"order": "spins opposed in all of the Fe–Fe pairs at 3.16 Å, none at 5.07 Å and none at 5.89 Å", "energy_meV_per_magnetic_atom": 75}]}, "ground_state": {"method": "r²SCAN", "program": "dft", "energy_above_hull_meV_per_atom": 0}, "notes_on_the_results": {"notes": ["By their coarse meshes of k-points, the list's energies can be several meV off.", "Spins are parallel out to 5.08 Å, and opposed in all of the Fe–Fe pairs at 5.89 Å and in none at 5.98 Å. The spins form alternating (001) layers, 5.9 Å apart.", "This is the lowest state found from 17 collinear starts. The list's distances and energies, per Fe, are from rougher runs with fewer k-points, on the structure relaxed from parallel spins. With the two compared states relaxed and with the full k-points, this state lies 5.8 meV per Fe below parallel spins. The list leaves out further states, from −0.6 up."]}}